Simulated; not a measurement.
{"material": "amorphous GaYO₃ on 3C-SiC", "family": "amorphous insulators on silicon, germanium and other cubic channels", "design": {"channel": "3C-SiC", "host": "Ga", "guest": "Y", "share": 0.5, "nitrogen": 0}, "what": "one periodic stack of amorphous GaYO₃ and 3C-SiC(001), with two interfaces", "formula": "Ga17Y17C60O71Si70", "method": "A stack is periodic, with two abrupt interfaces on 3C-SiC(001), and has no native oxide, interlayer, hydrogen or fixed charge. Both of the channel's faces end in Si. The insulator has just enough extra anions to take the electrons of the faces' cut bonds. The insulator was melted and quenched between the faces by the learned potential PET-MAD, with every mass set to 25 u, under restraints that keep the channel whole, its back bonds free of anions, the anions apart and the film unpolarised. Then r²SCAN relaxed it for up to about eight steps at one k-point, with the channel's inner planes held, and lined up the two sides by the potentials at their atoms. The insulator's edges are medians over 6 cells of the glass alone, which PET-MAD quenched and r²SCAN relaxed. They are from PBE0 with 1/ε∞ of exact exchange, in one snapshot of PET-MAD's zero-point and 300 K vibrations. The channel's edges are HSE06's at r²SCAN's lattice, with the valence edge raised as spin–orbit coupling raises r²SCAN's. The code is our DFT code, but for the channel's lattice and spin–orbit shift and the glass's ε∞, which are VASP's.", "check_against_measurements": {"summary": "This method failed its check, against internal photoemission from one group on 12 channels and photoemission from seven groups on silicon. Between channels, a change in the insulator's conduction edge over the channel's valence edge was 0.68 eV off (root mean square), where 0.5 was allowed and predicting no change gives 0.70. A change of insulator was 0.69 eV off for electrons, against 0.64, and 0.87 for holes, against 0.92. Without silica, both were about twice as far off as predicting no change. Against internal photoemission, the conduction edges of insulators other than silica lay 0.5 eV too low on silicon, on average, and 0.5 eV too high on germanium. Barriers for holes were 0.7 eV too high on average, and Al₂O₃'s and HfO₂'s on silicon 0.9 to 2.3 eV too high. Nine of the alloy channels weren't compared, SiGe among them. The channel's gap, which the barrier for electrons subtracts, is unchecked, as are the density, the permittivity and the bonds.", "properties": {}}, "caveats": ["The potential feels no long-range field, and it sets where the ions near the interface end up, and so the interface's dipole. Melting eight pairs again in r²SCAN moved their mean barriers by up to 0.7 eV, and the standard errors leave that out.", "A stack has a gap if r²SCAN gives it over 0.3 eV at its one k-point. The others are averaged in, and the mean is unsound if they are the majority.", "By our own rule, a cell is partly crystallised if its cations' strongest Bragg peak is over half a perfect crystal's. Glassy ones have 0.15 to 0.4 of it, and some lie between.", "The hybrid's gaps of these glasses can miss those of real films by about 2 eV either way. Silica's is 9.9 eV against a measured 8.9 (Afanas'ev and Stesmans, 2000)."], "this_stack": {"electron_barrier_ev": 1.735, "hole_barrier_ev": 1.467, "r2scan_gap_at_one_k_point_ev": 2.659}, "mean_of_all_stacks": {"electron_barrier_ev": 1.646, "hole_barrier_ev": 1.557, "percent_with_a_gap": 100.0}, "partly_crystallised": false, "strongest_bragg_peak_of_the_cations": 0.357, "mean_atom_of_the_channel_faces": {"bonds_to_insulator_anions": 2.0, "bonds_to_insulator_cations": 0.0, "bonds_along_the_face": 0.0, "share_with_under_four_bonds": 0.0}, "largest_force_left_ev_angstrom": 0.091, "quench_ps": 13.8, "structure_from_learned_potential": {"lattice_angstrom": [[8.708, 4.354, 0.0], [-4.354, 8.708, 0.0], [0.0, 0.0, 30.45]], "sites_fractional": [["Si", 0.0157, 0.0083, 0.4259], ["Si", 0.3023, 0.1006, 0.4273], ["Si", 0.2097, 0.4024, 0.4263], ["Si", 0.4988, 0.5002, 0.428], ["Si", 0.3641, 0.7964, 0.4359], ["Si", 0.7292, 0.9164, 0.4324], ["Si", 0.5911, 0.1925, 0.426], ["Si", 0.8921, 0.3151, 0.4399], ["Si", 0.7968, 0.599, 0.4271], ["Si", 0.0811, 0.695, 0.423], ["C", 0.2529, 0.2503, 0.3925], ["C", 0.3485, 0.9452, 0.3951], ["C", 0.4463, 0.6566, 0.3973], ["C", 0.5494, 0.35, 0.3932], ["C", 0.6522, 0.0458, 0.3927], ["C", 0.7501, 0.7559, 0.396], ["C", 0.8484, 0.4479, 0.3949], ["C", 0.9523, 0.1613, 0.3964], ["C", 0.0479, 0.8524, 0.391], ["C", 0.1478, 0.5478, 0.3911], ["Si", 0.0992, 0.2034, 0.358], ["Si", 0.2009, 0.8996, 0.3567], ["Si", 0.2998, 0.6018, 0.3574], ["Si", 0.4008, 0.3, 0.3566], ["Si", 0.5008, 0.9951, 0.3582], ["Si", 0.5977, 0.705, 0.3594], ["Si", 0.7005, 0.3988, 0.3576], ["Si", 0.8028, 0.1036, 0.3584], ["Si", 0.8975, 0.8016, 0.3566], ["Si", 0.9973, 0.4961, 0.357], ["C", 0.15, 0.05, 0.3217], ["C", 0.45, 0.15, 0.3217], ["C", 0.35, 0.45, 0.3217], ["C", 0.65, 0.55, 0.3217], ["C", 0.55, 0.85, 0.3217], ["C", 0.85, 0.95, 0.3217], ["C", 0.75, 0.25, 0.3217], ["C", 0.05, 0.35, 0.3217], ["C", 0.95, 0.65, 0.3217], ["C", 0.25, 0.75, 0.3217], ["Si", 0.0, 0.0, 0.286], ["Si", 0.3, 0.1, 0.286], ["Si", 0.2, 0.4, 0.286], ["Si", 0.5, 0.5, 0.286], ["Si", 0.4, 0.8, 0.286], ["Si", 0.7, 0.9, 0.286], ["Si", 0.6, 0.2, 0.286], ["Si", 0.9, 0.3, 0.286], ["Si", 0.8, 0.6, 0.286], ["Si", 0.1, 0.7, 0.286], ["C", 0.25, 0.25, 0.2502], ["C", 0.35, 0.95, 0.2502], ["C", 0.45, 0.65, 0.2502], ["C", 0.55, 0.35, 0.2502], ["C", 0.65, 0.05, 0.2502], ["C", 0.75, 0.75, 0.2502], ["C", 0.85, 0.45, 0.2502], ["C", 0.95, 0.15, 0.2502], ["C", 0.05, 0.85, 0.2502], ["C", 0.15, 0.55, 0.2502], ["Si", 0.1, 0.2, 0.2145], ["Si", 0.2, 0.9, 0.2145], ["Si", 0.3, 0.6, 0.2145], ["Si", 0.4, 0.3, 0.2145], ["Si", 0.5, 1.0, 0.2145], ["Si", 0.6, 0.7, 0.2145], ["Si", 0.7, 0.4, 0.2145], ["Si", 0.8, 0.1, 0.2145], ["Si", 0.9, 0.8, 0.2145], ["Si", 1.0, 0.5, 0.2145], ["C", 0.15, 0.05, 0.1787], ["C", 0.45, 0.15, 0.1787], ["C", 0.35, 0.45, 0.1787], ["C", 0.65, 0.55, 0.1787], ["C", 0.55, 0.85, 0.1787], ["C", 0.85, 0.95, 0.1787], ["C", 0.75, 0.25, 0.1787], ["C", 0.05, 0.35, 0.1787], ["C", 0.95, 0.65, 0.1787], ["C", 0.25, 0.75, 0.1787], ["Si", 0.0, 0.0, 0.143], ["Si", 0.3, 0.1, 0.143], ["Si", 0.2, 0.4, 0.143], ["Si", 0.5, 0.5, 0.143], ["Si", 0.4, 0.8, 0.143], ["Si", 0.7, 0.9, 0.143], ["Si", 0.6, 0.2, 0.143], ["Si", 0.9, 0.3, 0.143], ["Si", 0.8, 0.6, 0.143], ["Si", 0.1, 0.7, 0.143], ["C", 0.25, 0.25, 0.1072], ["C", 0.35, 0.95, 0.1072], ["C", 0.45, 0.65, 0.1072], ["C", 0.55, 0.35, 0.1072], ["C", 0.65, 0.05, 0.1072], ["C", 0.75, 0.75, 0.1072], ["C", 0.85, 0.45, 0.1072], ["C", 0.95, 0.15, 0.1072], ["C", 0.05, 0.85, 0.1072], ["C", 0.15, 0.55, 0.1072], ["Si", 0.0988, 0.1985, 0.0681], ["Si", 0.2022, 0.8989, 0.0718], ["Si", 0.3012, 0.5912, 0.0723], ["Si", 0.397, 0.2936, 0.0696], ["Si", 0.5007, 0.9978, 0.0717], ["Si", 0.6007, 0.6982, 0.0728], ["Si", 0.6997, 0.4, 0.0717], ["Si", 0.8033, 0.1038, 0.0701], ["Si", 0.9, 0.8039, 0.0729], ["Si", 0.9977, 0.4972, 0.0721], ["C", 0.1554, 0.0424, 0.031], ["C", 0.4503, 0.1404, 0.033], ["C", 0.3433, 0.4404, 0.0324], ["C", 0.6477, 0.5502, 0.0363], ["C", 0.5537, 0.8465, 0.0369], ["C", 0.856, 0.9524, 0.034], ["C", 0.7491, 0.2542, 0.0337], ["C", 0.0388, 0.3508, 0.0326], ["C", 0.9478, 0.6529, 0.0394], ["C", 0.2555, 0.7435, 0.0391], ["Si", 0.0114, 0.9739, 0.9954], ["Si", 0.316, 0.0637, 0.994], ["Si", 0.1791, 0.41, 0.9949], ["Si", 0.5, 0.4911, 0.0008], ["Si", 0.4076, 0.7777, 0.0037], ["Si", 0.7009, 0.9029, 0.0023], ["Si", 0.6, 0.1994, 0.9999], ["Si", 0.8793, 0.3288, 0.9932], ["Si", 0.7962, 0.6175, 0.0039], ["Si", 0.1036, 0.6923, 0.0079], ["O", 0.6426, 0.3055, 0.5466], ["O", 0.2868, 0.0108, 0.705], ["O", 0.8155, 0.6008, 0.5421], ["Y", 0.9135, 0.7485, 0.5862], ["O", 0.3616, 0.7342, 0.6599], ["O", 0.9447, 0.6452, 0.4529], ["O", 0.9715, 0.9328, 0.7272], ["O", 0.1456, 0.3298, 0.9506], ["O", 0.4466, 0.1493, 0.4525], ["O", 0.7941, 0.6476, 0.799], ["Y", 0.564, 0.6243, 0.6598], ["Y", 0.4208, 0.9134, 0.8541], ["O", 0.5728, 0.0469, 0.569], ["O", 0.6296, 0.8513, 0.8145], ["Y", 0.9147, 0.704, 0.7293], ["O", 0.5904, 0.0779, 0.8625], ["Ga", 0.1784, 0.1301, 0.9038], ["Ga", 0.2416, 0.8323, 0.5291], ["O", 0.1586, 0.05, 0.4535], ["O", 0.7976, 0.9167, 0.5618], ["O", 0.7105, 0.3179, 0.6371], ["O", 0.2227, 0.9507, 0.8852], ["Ga", 0.9558, 0.9352, 0.6678], ["O", 0.1483, 0.5679, 0.9765], ["Y", 0.0768, 0.3238, 0.7253], ["Y", 0.7531, 0.1127, 0.5274], ["O", 0.1015, 0.1623, 0.781], ["O", 0.0005, 0.1531, 0.8734], ["O", 0.9956, 0.4517, 0.5968], ["Y", 0.512, 0.2554, 0.6063], ["O", 0.8576, 0.2743, 0.7573], ["O", 0.7303, 0.2199, 0.4547], ["Ga", 0.6646, 0.9592, 0.6165], ["O", 0.8734, 0.3568, 0.8385], ["O", 0.2391, 0.2286, 0.6099], ["Y", 0.0296, 0.5095, 0.5232], ["O", 0.2275, 0.2803, 0.8658], ["O", 0.9394, 0.1831, 0.5707], ["Y", 0.3164, 0.9251, 0.6292], ["O", 0.9926, 0.0341, 0.9473], ["Ga", 0.4555, 0.0844, 0.7096], ["O", 0.4533, 0.4739, 0.616], ["Y", 0.0188, 0.3877, 0.8947], ["O", 0.3987, 0.8382, 0.4868], ["Y", 0.1668, 0.611, 0.8062], ["O", 0.4317, 0.563, 0.7229], ["Ga", 0.1795, 0.4097, 0.615], ["O", 0.0311, 0.8062, 0.8143], ["O", 0.0892, 0.5926, 0.8737], ["Y", 0.571, 0.6695, 0.7756], ["O", 0.6507, 0.5467, 0.4538], ["O", 0.692, 0.6836, 0.715], ["Ga", 0.8155, 0.4488, 0.7889], ["O", 0.7493, 0.7591, 0.9767], ["O", 0.6566, 0.0488, 0.9732], ["Y", 0.0567, 0.8062, 0.8952], ["O", 0.3506, 0.0489, 0.8019], ["O", 0.5348, 0.5812, 0.5281], ["O", 0.0852, 0.7299, 0.5377], ["O", 0.6487, 0.9163, 0.4777], ["Ga", 0.8315, 0.8232, 0.8261], ["Ga", 0.9377, 0.1886, 0.8122], ["Ga", 0.266, 0.6222, 0.6966], ["O", 0.2347, 0.002, 0.5549], ["O", 0.183, 0.4671, 0.6737], ["O", 0.8288, 0.0332, 0.8152], ["O", 0.0784, 0.3646, 0.4575], ["O", 0.2113, 0.7348, 0.4532], ["O", 0.8613, 0.2611, 0.9455], ["Ga", 0.4651, 0.3887, 0.7456], ["O", 0.9605, 0.252, 0.6706], ["Ga", 0.1091, 0.1083, 0.5846], ["Ga", 0.6404, 0.0429, 0.8049], ["O", 0.3694, 0.764, 0.5706], ["O", 0.5006, 0.2712, 0.7001], ["Ga", 0.8885, 0.3073, 0.6167], ["O", 0.8444, 0.8569, 0.886], ["O", 0.8499, 0.4903, 0.974], ["O", 0.3091, 0.1413, 0.9486], ["O", 0.4545, 0.6384, 0.9753], ["Ga", 0.6928, 0.4696, 0.5232], ["Ga", 0.3935, 0.5709, 0.5677], ["O", 0.617, 0.44, 0.7793], ["O", 0.3532, 0.4517, 0.453], ["Y", 0.1686, 0.9362, 0.7631], ["Y", 0.8025, 0.0787, 0.9007], ["O", 0.8824, 0.9628, 0.4552], ["O", 0.6066, 0.068, 0.7465], ["O", 0.9359, 0.7448, 0.6578], ["O", 0.7918, 0.0209, 0.6558], ["O", 0.3583, 0.7317, 0.8136], ["O", 0.0595, 0.8173, 0.9756], ["O", 0.164, 0.7137, 0.7373], ["O", 0.2958, 0.3628, 0.7728], ["Y", 0.5857, 0.805, 0.5372], ["Y", 0.7463, 0.1968, 0.6999], ["O", 0.6352, 0.7716, 0.6118], ["O", 0.8598, 0.3882, 0.4893], ["O", 0.5098, 0.0433, 0.6506], ["O", 0.0866, 0.9635, 0.6258], ["O", 0.5522, 0.3468, 0.9749], ["Ga", 0.2657, 0.2157, 0.8116], ["O", 0.9953, 0.5049, 0.7608], ["O", 0.3622, 0.9082, 0.9743], ["O", 0.2324, 0.4808, 0.5594]]}, "structure_after_r2scan": {"lattice_angstrom": [[8.708, 4.354, 0.0], [-4.354, 8.708, 0.0], [0.0, 0.0, 30.45]], "sites_fractional": [["Si", 0.0038, 0.0034, 0.4266], ["Si", 0.2908, 0.0983, 0.4269], ["Si", 0.2199, 0.4065, 0.4249], ["Si", 0.5032, 0.5015, 0.4277], ["Si", 0.3695, 0.808, 0.4383], ["Si", 0.7177, 0.9067, 0.4295], ["Si", 0.5794, 0.1853, 0.4302], ["Si", 0.9282, 0.3252, 0.4376], ["Si", 0.8006, 0.6003, 0.427], ["Si", 0.0892, 0.6954, 0.4232], ["C", 0.2516, 0.2508, 0.3918], ["C", 0.3453, 0.9464, 0.3944], ["C", 0.4506, 0.6589, 0.3978], ["C", 0.5528, 0.3476, 0.3948], ["C", 0.6478, 0.0472, 0.393], ["C", 0.7532, 0.7513, 0.3936], ["C", 0.8544, 0.4496, 0.3948], ["C", 0.9505, 0.1617, 0.3971], ["C", 0.0478, 0.8512, 0.3915], ["C", 0.1514, 0.5492, 0.3902], ["Si", 0.0987, 0.2031, 0.3579], ["Si", 0.2001, 0.8989, 0.357], ["Si", 0.3034, 0.604, 0.3577], ["Si", 0.4028, 0.2995, 0.3571], ["Si", 0.4987, 0.9961, 0.3582], ["Si", 0.5992, 0.7037, 0.3591], ["Si", 0.7027, 0.3973, 0.3586], ["Si", 0.799, 0.1046, 0.3592], ["Si", 0.8989, 0.8004, 0.3564], ["Si", 0.0005, 0.4984, 0.3565], ["C", 0.15, 0.05, 0.3217], ["C", 0.45, 0.15, 0.3217], ["C", 0.35, 0.45, 0.3217], ["C", 0.65, 0.55, 0.3217], ["C", 0.55, 0.85, 0.3217], ["C", 0.85, 0.95, 0.3217], ["C", 0.75, 0.25, 0.3217], ["C", 0.05, 0.35, 0.3217], ["C", 0.95, 0.65, 0.3217], ["C", 0.25, 0.75, 0.3217], ["Si", 0.0, 0.0, 0.286], ["Si", 0.3, 0.1, 0.286], ["Si", 0.2, 0.4, 0.286], ["Si", 0.5, 0.5, 0.286], ["Si", 0.4, 0.8, 0.286], ["Si", 0.7, 0.9, 0.286], ["Si", 0.6, 0.2, 0.286], ["Si", 0.9, 0.3, 0.286], ["Si", 0.8, 0.6, 0.286], ["Si", 0.1, 0.7, 0.286], ["C", 0.25, 0.25, 0.2502], ["C", 0.35, 0.95, 0.2502], ["C", 0.45, 0.65, 0.2502], ["C", 0.55, 0.35, 0.2502], ["C", 0.65, 0.05, 0.2502], ["C", 0.75, 0.75, 0.2502], ["C", 0.85, 0.45, 0.2502], ["C", 0.95, 0.15, 0.2502], ["C", 0.05, 0.85, 0.2502], ["C", 0.15, 0.55, 0.2502], ["Si", 0.1, 0.2, 0.2145], ["Si", 0.2, 0.9, 0.2145], ["Si", 0.3, 0.6, 0.2145], ["Si", 0.4, 0.3, 0.2145], ["Si", 0.5, 1.0, 0.2145], ["Si", 0.6, 0.7, 0.2145], ["Si", 0.7, 0.4, 0.2145], ["Si", 0.8, 0.1, 0.2145], ["Si", 0.9, 0.8, 0.2145], ["Si", 1.0, 0.5, 0.2145], ["C", 0.15, 0.05, 0.1787], ["C", 0.45, 0.15, 0.1787], ["C", 0.35, 0.45, 0.1787], ["C", 0.65, 0.55, 0.1787], ["C", 0.55, 0.85, 0.1787], ["C", 0.85, 0.95, 0.1787], ["C", 0.75, 0.25, 0.1787], ["C", 0.05, 0.35, 0.1787], ["C", 0.95, 0.65, 0.1787], ["C", 0.25, 0.75, 0.1787], ["Si", 0.0, 0.0, 0.143], ["Si", 0.3, 0.1, 0.143], ["Si", 0.2, 0.4, 0.143], ["Si", 0.5, 0.5, 0.143], ["Si", 0.4, 0.8, 0.143], ["Si", 0.7, 0.9, 0.143], ["Si", 0.6, 0.2, 0.143], ["Si", 0.9, 0.3, 0.143], ["Si", 0.8, 0.6, 0.143], ["Si", 0.1, 0.7, 0.143], ["C", 0.25, 0.25, 0.1072], ["C", 0.35, 0.95, 0.1072], ["C", 0.45, 0.65, 0.1072], ["C", 0.55, 0.35, 0.1072], ["C", 0.65, 0.05, 0.1072], ["C", 0.75, 0.75, 0.1072], ["C", 0.85, 0.45, 0.1072], ["C", 0.95, 0.15, 0.1072], ["C", 0.05, 0.85, 0.1072], ["C", 0.15, 0.55, 0.1072], ["Si", 0.0991, 0.199, 0.0684], ["Si", 0.2018, 0.8997, 0.0714], ["Si", 0.3001, 0.5929, 0.0718], ["Si", 0.3975, 0.2943, 0.0696], ["Si", 0.501, 0.9985, 0.0717], ["Si", 0.6004, 0.6995, 0.0724], ["Si", 0.6989, 0.4012, 0.072], ["Si", 0.8029, 0.1044, 0.0702], ["Si", 0.9002, 0.8053, 0.0723], ["Si", 0.9975, 0.4992, 0.072], ["C", 0.1562, 0.0452, 0.0314], ["C", 0.4523, 0.1422, 0.034], ["C", 0.3421, 0.4414, 0.0324], ["C", 0.6479, 0.5513, 0.0365], ["C", 0.5529, 0.8478, 0.0367], ["C", 0.8565, 0.955, 0.0333], ["C", 0.7475, 0.2557, 0.0355], ["C", 0.0393, 0.3518, 0.0332], ["C", 0.9481, 0.6545, 0.0389], ["C", 0.2536, 0.7444, 0.0383], ["Si", 0.0139, 0.9804, 0.9947], ["Si", 0.3183, 0.0699, 0.9951], ["Si", 0.1782, 0.4104, 0.9955], ["Si", 0.4998, 0.4931, 0.0011], ["Si", 0.4061, 0.7816, 0.0032], ["Si", 0.7003, 0.9046, 0.0019], ["Si", 0.6014, 0.2014, 0.0001], ["Si", 0.8773, 0.3305, 0.9958], ["Si", 0.7958, 0.6186, 0.0036], ["Si", 0.1018, 0.6953, 0.0063], ["O", 0.6258, 0.3787, 0.5498], ["O", 0.2935, 0.0694, 0.7067], ["O", 0.8199, 0.6259, 0.5394], ["Y", 0.8906, 0.8017, 0.581], ["O", 0.3743, 0.7997, 0.6616], ["O", 0.9502, 0.6434, 0.4529], ["O", 0.9758, 0.9881, 0.7255], ["O", 0.1382, 0.3323, 0.9504], ["O", 0.4281, 0.1485, 0.4527], ["O", 0.8072, 0.7082, 0.7947], ["Y", 0.5717, 0.6839, 0.6582], ["Y", 0.43, 0.9792, 0.8506], ["O", 0.563, 0.114, 0.5717], ["O", 0.6433, 0.9082, 0.8141], ["Y", 0.9246, 0.7608, 0.7241], ["O", 0.6029, 0.1346, 0.8612], ["Ga", 0.1826, 0.1807, 0.9078], ["Ga", 0.2178, 0.8921, 0.5303], ["O", 0.1466, 0.0492, 0.4531], ["O", 0.7879, 0.9827, 0.5565], ["O", 0.711, 0.3954, 0.6403], ["O", 0.2312, 0.0116, 0.881], ["Ga", 0.9572, 0.9995, 0.6657], ["O", 0.1438, 0.567, 0.9752], ["Y", 0.0857, 0.3835, 0.7269], ["Y", 0.763, 0.2024, 0.5335], ["O", 0.1109, 0.2249, 0.7832], ["O", 0.0044, 0.2104, 0.8763], ["O", 0.0029, 0.5258, 0.6016], ["Y", 0.5059, 0.3204, 0.61], ["O", 0.8622, 0.3312, 0.76], ["O", 0.684, 0.1834, 0.4694], ["Ga", 0.6627, 0.0208, 0.6164], ["O", 0.9014, 0.4277, 0.8389], ["O", 0.2521, 0.2964, 0.6109], ["Y", 0.0247, 0.5416, 0.5253], ["O", 0.2388, 0.332, 0.8691], ["O", 0.9512, 0.2665, 0.575], ["Y", 0.321, 0.991, 0.6326], ["O", 0.0079, 0.046, 0.9465], ["Ga", 0.4621, 0.1416, 0.7135], ["O", 0.4396, 0.5407, 0.6167], ["Y", 0.0442, 0.4488, 0.8951], ["O", 0.3662, 0.8865, 0.4873], ["Y", 0.1817, 0.6699, 0.804], ["O", 0.4419, 0.6222, 0.7228], ["Ga", 0.1905, 0.4781, 0.6166], ["O", 0.0452, 0.8617, 0.8144], ["O", 0.1179, 0.647, 0.8734], ["Y", 0.5831, 0.7336, 0.7733], ["O", 0.6549, 0.547, 0.4561], ["O", 0.7006, 0.7459, 0.7119], ["Ga", 0.8286, 0.5098, 0.7889], ["O", 0.7481, 0.7597, 0.9765], ["O", 0.6532, 0.0496, 0.9738], ["Y", 0.0733, 0.86, 0.8941], ["O", 0.3644, 0.1185, 0.7989], ["O", 0.5224, 0.6643, 0.5295], ["O", 0.0687, 0.779, 0.5359], ["O", 0.6103, 0.8596, 0.4655], ["Ga", 0.8465, 0.8743, 0.8246], ["Ga", 0.9481, 0.2497, 0.8154], ["Ga", 0.2776, 0.6844, 0.697], ["O", 0.2176, 0.0674, 0.5518], ["O", 0.1908, 0.5291, 0.6757], ["O", 0.8455, 0.0879, 0.8163], ["O", 0.0899, 0.3712, 0.4563], ["O", 0.2218, 0.7267, 0.453], ["O", 0.8454, 0.2542, 0.9513], ["Ga", 0.4724, 0.4523, 0.7488], ["O", 0.9613, 0.3189, 0.6739], ["Ga", 0.1159, 0.1791, 0.587], ["Ga", 0.6593, 0.0987, 0.8042], ["O", 0.3512, 0.8346, 0.573], ["O", 0.5035, 0.3293, 0.7048], ["Ga", 0.8927, 0.3849, 0.6217], ["O", 0.8565, 0.8926, 0.8846], ["O", 0.8513, 0.4909, 0.9742], ["O", 0.3184, 0.1599, 0.952], ["O", 0.4531, 0.64, 0.9761], ["Ga", 0.6611, 0.5416, 0.5252], ["Ga", 0.3827, 0.6446, 0.5691], ["O", 0.6279, 0.5053, 0.7803], ["O", 0.3594, 0.4528, 0.4529], ["Y", 0.1721, 0.9958, 0.7637], ["Y", 0.8103, 0.1107, 0.8997], ["O", 0.8665, 0.9526, 0.453], ["O", 0.622, 0.1185, 0.7461], ["O", 0.9353, 0.8131, 0.6518], ["O", 0.7963, 0.0904, 0.6524], ["O", 0.3667, 0.8016, 0.8088], ["O", 0.0587, 0.8225, 0.9746], ["O", 0.1697, 0.7759, 0.7358], ["O", 0.3029, 0.435, 0.7776], ["Y", 0.5555, 0.8987, 0.534], ["Y", 0.7498, 0.2586, 0.7012], ["O", 0.6356, 0.8324, 0.6082], ["O", 0.8689, 0.3594, 0.4864], ["O", 0.5156, 0.1068, 0.6536], ["O", 0.1004, 0.0453, 0.6307], ["O", 0.5526, 0.3496, 0.9759], ["Ga", 0.2746, 0.2786, 0.8135], ["O", 0.0044, 0.565, 0.7585], ["O", 0.3594, 0.9139, 0.9743], ["O", 0.2299, 0.5413, 0.5586]]}, "definitions": "The barrier for holes is the channel's valence edge less the insulator's, and that for electrons is the insulator's conduction edge less the channel's. By our own rule, the glass's valence edge passes over one filled level for every 20 anions, which in oxides usually puts it 0.2 to 0.7 eV under the highest, and with nitrogen can put it further. Its conduction edge passes over up to as many empty levels that are spread over fewer than ten atoms.", "run_times": ["r²SCAN and HSE06 on the channel's crystal in our DFT code (8 atoms): 9 s on 16 vCPUs (AMD EPYC).", "melt, quench and vibrations of the glass with PET-MAD, 6 runs (110 atoms): 2,255 to 2,352 s each on 4 vCPUs (AMD EPYC).", "r²SCAN relaxation of the glass in our DFT code, 6 runs (110 atoms): 158 to 882 s each on 16 vCPUs (AMD EPYC, Intel Xeon).", "levels of the glass in our DFT code, once with HSE06 and twice with dielectric-dependent PBE0, 6 runs (110 atoms): 280 to 1,529 s each on 16 vCPUs (AMD EPYC, Intel Xeon).", "melt and quench of the insulator on the channel with PET-MAD, 10 runs (235 atoms): 532 to 2,068 s each on 16 vCPUs (AMD EPYC, Intel Xeon).", "r²SCAN relaxation of the stack in our DFT code, 10 runs (235 atoms): 98 to 202 s each on 16 vCPUs (AMD EPYC, Intel Xeon)."]}